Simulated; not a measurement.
{"formula": "ZnP2O6", "space_group": "C2/c", "property": "infrared spectrum", "method": {"name": "r²SCAN, from the harmonic vibrations at Γ and the Born charges", "program": "dft", "known_error": "In our tests of r²SCAN on 200 measured infrared and Raman lines of 41 crystals, half of the frequencies were within 1.6% and nine in ten within 7%, soft ones worst, but no intensity was compared with a measurement."}, "notes": ["By symmetry, the optical modes are 13Ag + 14Bg, seen in Raman spectra alone; and 12Au + 12Bu, seen in infrared spectra alone.", "The lines are at their harmonic, transverse frequencies. Stability away from Γ wasn't calculated. Intensities are areas, averaged over directions and for a mole of the formula as it's written. A relative one has the largest as 100, and is null where symmetry forbids the line. Brackets give the direction of the field that is absorbed. Only the main shares of the kinetic energy are given. A line with no motion named may still stretch bonds.", "The remaining notes are on the crystal's structure and ground state.", "The gap in r²SCAN is typically 20 to 30% too narrow, by our tests."], "values": {"infrared_active_lines": 24, "strongest_line_cm-1": 885, "its_intensity_km_per_mol": 1509, "total_intensity_km_per_mol": 6690, "highest_polar_longitudinal_frequency_cm-1": 1339, "lines": [{"frequency_cm-1": 98, "symmetry": "Ag", "relative_intensity": null, "raman_active": true, "kinetic_energy": "O 79%, P 20%"}, {"frequency_cm-1": 104, "symmetry": "Bu (⊥ b)", "relative_intensity": 0, "raman_active": false, "kinetic_energy": "O 77%, Zn 17%"}, {"frequency_cm-1": 107, "symmetry": "Bg", "relative_intensity": null, "raman_active": true, "kinetic_energy": "O 64%, P 31%"}, {"frequency_cm-1": 121, "symmetry": "Au (∥ b)", "relative_intensity": 4, "raman_active": false, "kinetic_energy": "O 50%, Zn 38%"}, {"frequency_cm-1": 131, "symmetry": "Ag", "relative_intensity": null, "raman_active": true, "kinetic_energy": "Zn 74%"}, {"frequency_cm-1": 139, "symmetry": "Bg", "relative_intensity": null, "raman_active": true, "kinetic_energy": "Zn 79%, O 16%"}, {"frequency_cm-1": 162, "symmetry": "Bu (⊥ b)", "relative_intensity": 3, "raman_active": false, "kinetic_energy": "O 53%, Zn 39%"}, {"frequency_cm-1": 174, "symmetry": "Ag", "relative_intensity": null, "raman_active": true, "kinetic_energy": "O 70%, P 30%"}, {"frequency_cm-1": 180, "symmetry": "Bg", "relative_intensity": null, "raman_active": true, "kinetic_energy": "Zn 86%"}, {"frequency_cm-1": 187, "symmetry": "Ag", "relative_intensity": null, "raman_active": true, "kinetic_energy": "O 62%, P 23%, Zn 15%"}, {"frequency_cm-1": 201, "symmetry": "Au (∥ b)", "relative_intensity": 5, "raman_active": false, "kinetic_energy": "O 65%, Zn 27%"}, {"frequency_cm-1": 213, "symmetry": "Bu (⊥ b)", "relative_intensity": 3, "raman_active": false, "kinetic_energy": "O 50%, Zn 39%"}, {"frequency_cm-1": 240, "symmetry": "Bg", "relative_intensity": null, "raman_active": true, "kinetic_energy": "O 74%"}, {"frequency_cm-1": 244, "symmetry": "Bu (⊥ b)", "relative_intensity": 13, "raman_active": false, "kinetic_energy": "O 62%, Zn 35%"}, {"frequency_cm-1": 279, "symmetry": "Ag", "relative_intensity": null, "raman_active": true, "kinetic_energy": "O 83%"}, {"frequency_cm-1": 304, "symmetry": "Bg", "relative_intensity": null, "raman_active": true, "kinetic_energy": "O 87%"}, {"frequency_cm-1": 313, "symmetry": "Au (∥ b)", "relative_intensity": 2, "raman_active": false, "kinetic_energy": "O 78%, P 18%"}, {"frequency_cm-1": 329, "symmetry": "Au (∥ b)", "relative_intensity": 3, "raman_active": false, "kinetic_energy": "O 97%"}, {"frequency_cm-1": 349, "symmetry": "Ag", "relative_intensity": null, "raman_active": true, "kinetic_energy": "O 98%"}, {"frequency_cm-1": 352, "symmetry": "Bg", "relative_intensity": null, "raman_active": true, "kinetic_energy": "O 88%"}, {"frequency_cm-1": 359, "symmetry": "Bg", "relative_intensity": null, "raman_active": true, "kinetic_energy": "O 84%"}, {"frequency_cm-1": 365, "symmetry": "Bu (⊥ b)", "relative_intensity": 0, "raman_active": false, "kinetic_energy": "O 81%, P 16%"}, {"frequency_cm-1": 372, "symmetry": "Ag", "relative_intensity": null, "raman_active": true, "kinetic_energy": "O 83%, P 17%"}, {"frequency_cm-1": 380, "symmetry": "Au (∥ b)", "relative_intensity": 0, "raman_active": false, "kinetic_energy": "O 84%, P 16%"}, {"frequency_cm-1": 382, "symmetry": "Bu (⊥ b)", "relative_intensity": 1, "raman_active": false, "kinetic_energy": "O 88%"}, {"frequency_cm-1": 453, "symmetry": "Bu (⊥ b)", "relative_intensity": 70, "raman_active": false, "kinetic_energy": "O 60%, P 39%"}, {"frequency_cm-1": 456, "symmetry": "Bg", "relative_intensity": null, "raman_active": true, "kinetic_energy": "O 64%, P 34%"}, {"frequency_cm-1": 470, "symmetry": "Au (∥ b)", "relative_intensity": 2, "raman_active": false, "kinetic_energy": "O 70%, P 30%"}, {"frequency_cm-1": 485, "symmetry": "Ag", "relative_intensity": null, "raman_active": true, "kinetic_energy": "O 68%, P 32%"}, {"frequency_cm-1": 512, "symmetry": "Au (∥ b)", "relative_intensity": 20, "raman_active": false, "kinetic_energy": "O 70%, P 30%"}, {"frequency_cm-1": 550, "symmetry": "Bu (⊥ b)", "relative_intensity": 0, "raman_active": false, "kinetic_energy": "O 64%, P 34%"}, {"frequency_cm-1": 559, "symmetry": "Ag", "relative_intensity": null, "raman_active": true, "kinetic_energy": "O 63%, P 35%"}, {"frequency_cm-1": 562, "symmetry": "Bg", "relative_intensity": null, "raman_active": true, "kinetic_energy": "O 73%, P 25%"}, {"frequency_cm-1": 567, "symmetry": "Bg", "relative_intensity": null, "raman_active": true, "kinetic_energy": "O 96%"}, {"frequency_cm-1": 570, "symmetry": "Au (∥ b)", "relative_intensity": 3, "raman_active": false, "kinetic_energy": "O 98%"}, {"frequency_cm-1": 692, "symmetry": "Bu (⊥ b)", "relative_intensity": 10, "raman_active": false, "kinetic_energy": "O 68%, P 31%"}, {"frequency_cm-1": 721, "symmetry": "Ag", "relative_intensity": null, "raman_active": true, "kinetic_energy": "O 70%, P 30%"}, {"frequency_cm-1": 776, "symmetry": "Au (∥ b)", "relative_intensity": 0, "raman_active": false, "kinetic_energy": "P 83%, O 17%", "motion": "stretches P–O"}, {"frequency_cm-1": 779, "symmetry": "Bg", "relative_intensity": null, "raman_active": true, "kinetic_energy": "P 83%, O 17%", "motion": "stretches P–O"}, {"frequency_cm-1": 885, "symmetry": "Bu (⊥ b)", "relative_intensity": 100, "raman_active": false, "kinetic_energy": "O 85%", "motion": "stretches P–O"}, {"frequency_cm-1": 888, "symmetry": "Ag", "relative_intensity": null, "raman_active": true, "kinetic_energy": "O 85%, P 15%", "motion": "stretches P–O"}, {"frequency_cm-1": 1025, "symmetry": "Au (∥ b)", "relative_intensity": 31, "raman_active": false, "kinetic_energy": "O 73%, P 27%", "motion": "stretches P–O"}, {"frequency_cm-1": 1043, "symmetry": "Bg", "relative_intensity": null, "raman_active": true, "kinetic_energy": "O 77%, P 23%", "motion": "stretches P–O"}, {"frequency_cm-1": 1059, "symmetry": "Au (∥ b)", "relative_intensity": 15, "raman_active": false, "kinetic_energy": "O 97%", "motion": "stretches P–O"}, {"frequency_cm-1": 1071, "symmetry": "Bg", "relative_intensity": null, "raman_active": true, "kinetic_energy": "O 92%", "motion": "stretches P–O"}, {"frequency_cm-1": 1109, "symmetry": "Bu (⊥ b)", "relative_intensity": 48, "raman_active": false, "kinetic_energy": "O 68%, P 32%", "motion": "stretches P–O"}, {"frequency_cm-1": 1171, "symmetry": "Ag", "relative_intensity": null, "raman_active": true, "kinetic_energy": "O 69%, P 31%", "motion": "stretches P–O"}, {"frequency_cm-1": 1238, "symmetry": "Ag", "relative_intensity": null, "raman_active": true, "kinetic_energy": "O 57%, P 43%", "motion": "stretches P–O"}, {"frequency_cm-1": 1238, "symmetry": "Bg", "relative_intensity": null, "raman_active": true, "kinetic_energy": "O 57%, P 43%", "motion": "stretches P–O"}, {"frequency_cm-1": 1255, "symmetry": "Au (∥ b)", "relative_intensity": 63, "raman_active": false, "kinetic_energy": "O 59%, P 41%", "motion": "stretches P–O"}, {"frequency_cm-1": 1260, "symmetry": "Bu (⊥ b)", "relative_intensity": 47, "raman_active": false, "kinetic_energy": "O 57%, P 43%", "motion": "stretches P–O"}]}, "structure": {"cell": {"a": 9.752, "b": 8.874, "c": 4.982, "beta": 108.44}, "sites": [["Zn", "4e", 0, 0.117, 0.25], ["P", "8f", 0.2132, 0.4101, 0.241], ["O", "8f", 0.125, 0.0734, 0.6578], ["O", "8f", 0.148, 0.494, 0.4584], ["O", "8f", 0.1495, 0.2571, 0.191]], "relaxed_in": "r²SCAN", "starting_structure": "a measured one from the Crystallography Open Database"}, "ground_state": {"method": "r²SCAN", "program": "dft", "energy_above_hull_meV_per_atom": 0, "magnetic_order": "none"}, "notes_on_the_results": {"notes": ["The Born charges, as means over directions and each element's atoms, are 2.48 for Zn, 3.73 for P and −1.66 for O."]}, "run_times": {"this_property": ["r²SCAN DFPT Γ-point phonons, permittivity and Born charges with their ground state (18 atoms, 48 k-points, further k-points of its own for the field's response): 29 s on 16 vCPUs (AMD EPYC)."]}}